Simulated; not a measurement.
{"series": "recombinative desorption, as the site changes (reaction: H* + H* → H₂(g); crystal: Si; face: (001)-2×1; cover of the other sites: H; strain: strained by −3.0% in its plane)", "what_changes": "the site", "about": "These values are gathered from the members' own records, and the series may have further members that aren't given here. A pair of members is compared in the methods that have both. The methods disagree on it if two put it in opposite orders, each by more than any stated margin, and it's otherwise too close to tell if one is within that margin. Signs are counted likewise. A percentage is null where the mean size is within the margin. Agreement between methods doesn't show that they're right.", "quantities": [{"quantity": "the barrier from the lowest earlier minimum on the surface to the saddle, in eV", "methods_and_checks": [{"for": ["at neighbouring atoms of two dimers in one row (Si–H and Si–H)"], "about": "Plane-wave PAW DFT on slabs in the DFT code, with no zero-point terms. A learned potential proposed the structures, r²SCAN+rVV10 converged them, and any other method is a single point on those. This sort of step missed our check against measurements. Against 6 measured barriers to the desorption of H₂ from Si, Ge and diamond, and of HCl and HBr from Ge, with zero-point terms added and the lowest of our mechanisms for each, r²SCAN+rVV10 was off by 0.33 eV on average (15% of their mean size), and too high in 4. On the same structures the error was 0.34 eV (15%) in HSE06-D3(BJ), 0.43 eV (19%) in rev-vdW-DF2, 0.49 eV (21%) in RPBE. Of 8 differences over 0.3 eV between those cases, r²SCAN+rVV10 had the right sign in 8, and was off by 0.63 eV (39%) on average. Most of the references rest on desorption peaks with an assumed prefactor, and are uncertain by about 15%. The largest misses, on diamond, are each for one mechanism. RPBE has no dispersion term, so can put a state that dispersion binds, as it does a large adsorbed molecule, far too high. The methods' agreement is therefore also counted without it."}, {"for": ["at the two atoms of one dimer (Si–H and Si–H)", "with both atoms from the first of two neighbouring top atoms that aren't dimerised (SiH–H and SiH–H)", "with one atom from each of two neighbouring top atoms that aren't dimerised (SiH–H and SiH–H)"], "about": "Plane-wave PAW DFT on slabs in the DFT code, with no zero-point terms. A learned potential proposed the structures, r²SCAN+rVV10 converged them, and any other method is a single point on those. This sort of step missed our check against measurements. Against 6 measured barriers to the desorption of H₂ from Si, Ge and diamond, and of HCl and HBr from Ge, with zero-point terms added and the lowest of our mechanisms for each, r²SCAN+rVV10 was off by 0.33 eV on average (15% of their mean size), and too high in 4. On the same structures the error was 0.34 eV (15%) in HSE06-D3(BJ), 0.43 eV (19%) in rev-vdW-DF2, 0.49 eV (21%) in RPBE. Of 8 differences over 0.3 eV between those cases, r²SCAN+rVV10 had the right sign in 8, and was off by 0.63 eV (39%) on average. Most of the references rest on desorption peaks with an assumed prefactor, and are uncertain by about 15%. The largest misses, on diamond, are each for one mechanism. RPBE has no dispersion term, so can put a state that dispersion binds, as it does a large adsorbed molecule, far too high. The methods' agreement is therefore also counted without it. A value “on a cluster” is a hybrid's on the slab, corrected to the named method on a cluster that is cut from it, and so isn't independent of that hybrid's."}], "members": [{"member": "at neighbouring atoms of two dimers in one row (Si–H and Si–H)", "r²SCAN+rVV10": 2.34, "HSE06-D3(BJ)": 2.31, "rev-vdW-DF2": 2.11, "RPBE": 2.15, "ωB97M-V": 2.81}, {"member": "at the two atoms of one dimer (Si–H and Si–H)", "r²SCAN+rVV10": 2.68, "CCSD(T) on a cluster": 2.94, "HSE06-D3(BJ)": 2.65, "rev-vdW-DF2": 2.52, "RPBE": 2.53, "ωB97M-V": 2.92}, {"member": "with both atoms from the first of two neighbouring top atoms that aren't dimerised (SiH–H and SiH–H)", "r²SCAN+rVV10": 2.08, "CCSD(T) on a cluster": 2.17, "HSE06-D3(BJ)": 2.0, "rev-vdW-DF2": 1.84, "RPBE": 1.87, "ωB97M-V": 2.09}, {"member": "with one atom from each of two neighbouring top atoms that aren't dimerised (SiH–H and SiH–H)", "r²SCAN+rVV10": 2.67, "CCSD(T) on a cluster": 2.97, "HSE06-D3(BJ)": 2.61, "rev-vdW-DF2": 2.54, "RPBE": 2.49, "ωB97M-V": 2.93}], "agreement": {"margin": 0.03, "all methods but RPBE and CCSD(T) on a cluster": {"on_each_member's_sign": {"agree": 4, "disagree": 0}, "on_each_pair's_order": {"agree": 5, "disagree": 0, "too_close_to_tell": 1}}, "all methods": {"on_each_member's_sign": {"agree": 4, "disagree": 0}, "on_each_pair's_order": {"agree": 5, "disagree": 0, "too_close_to_tell": 1}}, "HSE06-D3(BJ) against r²SCAN+rVV10": {"on_each_member's_sign": {"agree": 4, "disagree": 0}, "on_each_pair's_order": {"agree": 5, "disagree": 0, "too_close_to_tell": 1}, "mean_difference": -0.05, "mean_absolute_difference_as_percent_of_the_mean_size": 2.0, "mean_absolute_difference_in_changes_between_members_as_percent_of_their_mean_size": 8.5}, "rev-vdW-DF2 against r²SCAN+rVV10": {"on_each_member's_sign": {"agree": 4, "disagree": 0}, "on_each_pair's_order": {"agree": 5, "disagree": 0, "too_close_to_tell": 1}, "mean_difference": -0.19, "mean_absolute_difference_as_percent_of_the_mean_size": 7.8, "mean_absolute_difference_in_changes_between_members_as_percent_of_their_mean_size": 18.8}, "ωB97M-V against r²SCAN+rVV10": {"on_each_member's_sign": {"agree": 4, "disagree": 0}, "on_each_pair's_order": {"agree": 5, "disagree": 0, "too_close_to_tell": 1}, "mean_difference": 0.245, "mean_absolute_difference_as_percent_of_the_mean_size": 10.0, "mean_absolute_difference_in_changes_between_members_as_percent_of_their_mean_size": 65.7}, "RPBE against r²SCAN+rVV10": {"on_each_member's_sign": {"agree": 4, "disagree": 0}, "on_each_pair's_order": {"agree": 5, "disagree": 0, "too_close_to_tell": 1}, "mean_difference": -0.182, "mean_absolute_difference_as_percent_of_the_mean_size": 7.5, "mean_absolute_difference_in_changes_between_members_as_percent_of_their_mean_size": 8.9}, "CCSD(T) on a cluster against r²SCAN+rVV10": {"on_each_member's_sign": {"agree": 3, "disagree": 0}, "on_each_pair's_order": {"agree": 2, "disagree": 0, "too_close_to_tell": 1}, "mean_difference": 0.217, "mean_absolute_difference_as_percent_of_the_mean_size": 8.7, "mean_absolute_difference_in_changes_between_members_as_percent_of_their_mean_size": 35.0}}}, {"quantity": "the largest rise on the whole way from the reactants to the products, any desorption included, in eV", "methods_and_checks": [{"for": ["at neighbouring atoms of two dimers in one row (Si–H and Si–H)"], "about": "Plane-wave PAW DFT on slabs in the DFT code, with no zero-point terms. A learned potential proposed the structures, r²SCAN+rVV10 converged them, and any other method is a single point on those. This sort of step missed our check against measurements. Against 6 measured barriers to the desorption of H₂ from Si, Ge and diamond, and of HCl and HBr from Ge, with zero-point terms added and the lowest of our mechanisms for each, r²SCAN+rVV10 was off by 0.33 eV on average (15% of their mean size), and too high in 4. On the same structures the error was 0.34 eV (15%) in HSE06-D3(BJ), 0.43 eV (19%) in rev-vdW-DF2, 0.49 eV (21%) in RPBE. Of 8 differences over 0.3 eV between those cases, r²SCAN+rVV10 had the right sign in 8, and was off by 0.63 eV (39%) on average. Most of the references rest on desorption peaks with an assumed prefactor, and are uncertain by about 15%. The largest misses, on diamond, are each for one mechanism. RPBE has no dispersion term, so can put a state that dispersion binds, as it does a large adsorbed molecule, far too high. The methods' agreement is therefore also counted without it."}, {"for": ["at the two atoms of one dimer (Si–H and Si–H)", "with both atoms from the first of two neighbouring top atoms that aren't dimerised (SiH–H and SiH–H)", "with one atom from each of two neighbouring top atoms that aren't dimerised (SiH–H and SiH–H)"], "about": "Plane-wave PAW DFT on slabs in the DFT code, with no zero-point terms. A learned potential proposed the structures, r²SCAN+rVV10 converged them, and any other method is a single point on those. This sort of step missed our check against measurements. Against 6 measured barriers to the desorption of H₂ from Si, Ge and diamond, and of HCl and HBr from Ge, with zero-point terms added and the lowest of our mechanisms for each, r²SCAN+rVV10 was off by 0.33 eV on average (15% of their mean size), and too high in 4. On the same structures the error was 0.34 eV (15%) in HSE06-D3(BJ), 0.43 eV (19%) in rev-vdW-DF2, 0.49 eV (21%) in RPBE. Of 8 differences over 0.3 eV between those cases, r²SCAN+rVV10 had the right sign in 8, and was off by 0.63 eV (39%) on average. Most of the references rest on desorption peaks with an assumed prefactor, and are uncertain by about 15%. The largest misses, on diamond, are each for one mechanism. RPBE has no dispersion term, so can put a state that dispersion binds, as it does a large adsorbed molecule, far too high. The methods' agreement is therefore also counted without it. A value “on a cluster” is a hybrid's on the slab, corrected to the named method on a cluster that is cut from it, and so isn't independent of that hybrid's."}], "members": [{"member": "at neighbouring atoms of two dimers in one row (Si–H and Si–H)", "r²SCAN+rVV10": 2.35, "HSE06-D3(BJ)": 2.37, "rev-vdW-DF2": 2.28, "RPBE": 2.15, "ωB97M-V": 2.81}, {"member": "at the two atoms of one dimer (Si–H and Si–H)", "r²SCAN+rVV10": 2.68, "CCSD(T) on a cluster": 2.94, "HSE06-D3(BJ)": 2.65, "rev-vdW-DF2": 2.52, "RPBE": 2.53, "ωB97M-V": 2.92}, {"member": "with both atoms from the first of two neighbouring top atoms that aren't dimerised (SiH–H and SiH–H)", "r²SCAN+rVV10": 2.08, "CCSD(T) on a cluster": 2.17, "HSE06-D3(BJ)": 2.0, "rev-vdW-DF2": 1.84, "RPBE": 1.87, "ωB97M-V": 2.09}, {"member": "with one atom from each of two neighbouring top atoms that aren't dimerised (SiH–H and SiH–H)", "r²SCAN+rVV10": 2.67, "CCSD(T) on a cluster": 2.97, "HSE06-D3(BJ)": 2.61, "rev-vdW-DF2": 2.54, "RPBE": 2.49, "ωB97M-V": 2.93}], "agreement": {"margin": 0.03, "all methods but RPBE and CCSD(T) on a cluster": {"on_each_member's_sign": {"agree": 4, "disagree": 0}, "on_each_pair's_order": {"agree": 5, "disagree": 0, "too_close_to_tell": 1}}, "all methods": {"on_each_member's_sign": {"agree": 4, "disagree": 0}, "on_each_pair's_order": {"agree": 5, "disagree": 0, "too_close_to_tell": 1}}, "HSE06-D3(BJ) against r²SCAN+rVV10": {"on_each_member's_sign": {"agree": 4, "disagree": 0}, "on_each_pair's_order": {"agree": 5, "disagree": 0, "too_close_to_tell": 1}, "mean_difference": -0.0375, "mean_absolute_difference_as_percent_of_the_mean_size": 1.9, "mean_absolute_difference_in_changes_between_members_as_percent_of_their_mean_size": 15.6}, "rev-vdW-DF2 against r²SCAN+rVV10": {"on_each_member's_sign": {"agree": 4, "disagree": 0}, "on_each_pair's_order": {"agree": 5, "disagree": 0, "too_close_to_tell": 1}, "mean_difference": -0.15, "mean_absolute_difference_as_percent_of_the_mean_size": 6.1, "mean_absolute_difference_in_changes_between_members_as_percent_of_their_mean_size": 25.5}, "ωB97M-V against r²SCAN+rVV10": {"on_each_member's_sign": {"agree": 4, "disagree": 0}, "on_each_pair's_order": {"agree": 5, "disagree": 0, "too_close_to_tell": 1}, "mean_difference": 0.242, "mean_absolute_difference_as_percent_of_the_mean_size": 9.9, "mean_absolute_difference_in_changes_between_members_as_percent_of_their_mean_size": 64.6}, "RPBE against r²SCAN+rVV10": {"on_each_member's_sign": {"agree": 4, "disagree": 0}, "on_each_pair's_order": {"agree": 5, "disagree": 0, "too_close_to_tell": 1}, "mean_difference": -0.185, "mean_absolute_difference_as_percent_of_the_mean_size": 7.6, "mean_absolute_difference_in_changes_between_members_as_percent_of_their_mean_size": 9.4}, "CCSD(T) on a cluster against r²SCAN+rVV10": {"on_each_member's_sign": {"agree": 3, "disagree": 0}, "on_each_pair's_order": {"agree": 2, "disagree": 0, "too_close_to_tell": 1}, "mean_difference": 0.217, "mean_absolute_difference_as_percent_of_the_mean_size": 8.7, "mean_absolute_difference_in_changes_between_members_as_percent_of_their_mean_size": 35.0}}}, {"quantity": "the reaction energy, in eV", "methods_and_checks": [{"for": ["at neighbouring atoms of two dimers in one row (Si–H and Si–H)"], "about": "Plane-wave PAW DFT on slabs in the DFT code, with no zero-point terms. A learned potential proposed the structures, r²SCAN+rVV10 converged them, and any other method is a single point on those. This sort of step missed our check against measurements. Against 6 measured barriers to the desorption of H₂ from Si, Ge and diamond, and of HCl and HBr from Ge, with zero-point terms added and the lowest of our mechanisms for each, r²SCAN+rVV10 was off by 0.33 eV on average (15% of their mean size), and too high in 4. On the same structures the error was 0.34 eV (15%) in HSE06-D3(BJ), 0.43 eV (19%) in rev-vdW-DF2, 0.49 eV (21%) in RPBE. Of 8 differences over 0.3 eV between those cases, r²SCAN+rVV10 had the right sign in 8, and was off by 0.63 eV (39%) on average. Most of the references rest on desorption peaks with an assumed prefactor, and are uncertain by about 15%. The largest misses, on diamond, are each for one mechanism. RPBE has no dispersion term, so can put a state that dispersion binds, as it does a large adsorbed molecule, far too high. The methods' agreement is therefore also counted without it."}, {"for": ["at the two atoms of one dimer (Si–H and Si–H)", "with both atoms from the first of two neighbouring top atoms that aren't dimerised (SiH–H and SiH–H)", "with one atom from each of two neighbouring top atoms that aren't dimerised (SiH–H and SiH–H)"], "about": "Plane-wave PAW DFT on slabs in the DFT code, with no zero-point terms. A learned potential proposed the structures, r²SCAN+rVV10 converged them, and any other method is a single point on those. This sort of step missed our check against measurements. Against 6 measured barriers to the desorption of H₂ from Si, Ge and diamond, and of HCl and HBr from Ge, with zero-point terms added and the lowest of our mechanisms for each, r²SCAN+rVV10 was off by 0.33 eV on average (15% of their mean size), and too high in 4. On the same structures the error was 0.34 eV (15%) in HSE06-D3(BJ), 0.43 eV (19%) in rev-vdW-DF2, 0.49 eV (21%) in RPBE. Of 8 differences over 0.3 eV between those cases, r²SCAN+rVV10 had the right sign in 8, and was off by 0.63 eV (39%) on average. Most of the references rest on desorption peaks with an assumed prefactor, and are uncertain by about 15%. The largest misses, on diamond, are each for one mechanism. RPBE has no dispersion term, so can put a state that dispersion binds, as it does a large adsorbed molecule, far too high. The methods' agreement is therefore also counted without it. A value “on a cluster” is a hybrid's on the slab, corrected to the named method on a cluster that is cut from it, and so isn't independent of that hybrid's."}], "members": [{"member": "at neighbouring atoms of two dimers in one row (Si–H and Si–H)", "r²SCAN+rVV10": 2.35, "HSE06-D3(BJ)": 2.37, "rev-vdW-DF2": 2.28, "RPBE": 2.13, "ωB97M-V": 2.76}, {"member": "at the two atoms of one dimer (Si–H and Si–H)", "r²SCAN+rVV10": 2.2, "CCSD(T) on a cluster": 2.27, "HSE06-D3(BJ)": 2.19, "rev-vdW-DF2": 1.94, "RPBE": 1.79, "ωB97M-V": 2.34}, {"member": "with both atoms from the first of two neighbouring top atoms that aren't dimerised (SiH–H and SiH–H)", "r²SCAN+rVV10": 1.63, "CCSD(T) on a cluster": 1.81, "HSE06-D3(BJ)": 1.64, "rev-vdW-DF2": 1.41, "RPBE": 1.21, "ωB97M-V": 1.79}, {"member": "with one atom from each of two neighbouring top atoms that aren't dimerised (SiH–H and SiH–H)", "r²SCAN+rVV10": 0.13, "CCSD(T) on a cluster": 0.2, "HSE06-D3(BJ)": 0.16, "rev-vdW-DF2": 0.09, "RPBE": -0.18, "ωB97M-V": 0.26}], "agreement": {"margin": 0.03, "all methods but RPBE and CCSD(T) on a cluster": {"on_each_member's_sign": {"agree": 4, "disagree": 0}, "on_each_pair's_order": {"agree": 6, "disagree": 0}}, "all methods": {"on_each_member's_sign": {"agree": 3, "disagree": 1}, "on_each_pair's_order": {"agree": 6, "disagree": 0}}, "HSE06-D3(BJ) against r²SCAN+rVV10": {"on_each_member's_sign": {"agree": 4, "disagree": 0}, "on_each_pair's_order": {"agree": 6, "disagree": 0}, "mean_difference": 0.0125, "mean_absolute_difference_as_percent_of_the_mean_size": 1.1, "mean_absolute_difference_in_changes_between_members_as_percent_of_their_mean_size": 1.8}, "rev-vdW-DF2 against r²SCAN+rVV10": {"on_each_member's_sign": {"agree": 4, "disagree": 0}, "on_each_pair's_order": {"agree": 6, "disagree": 0}, "mean_difference": -0.148, "mean_absolute_difference_as_percent_of_the_mean_size": 9.4, "mean_absolute_difference_in_changes_between_members_as_percent_of_their_mean_size": 11.2}, "ωB97M-V against r²SCAN+rVV10": {"on_each_member's_sign": {"agree": 4, "disagree": 0}, "on_each_pair's_order": {"agree": 6, "disagree": 0}, "mean_difference": 0.21, "mean_absolute_difference_as_percent_of_the_mean_size": 13.3, "mean_absolute_difference_in_changes_between_members_as_percent_of_their_mean_size": 11.9}, "RPBE against r²SCAN+rVV10": {"on_each_member's_sign": {"agree": 3, "disagree": 1}, "on_each_pair's_order": {"agree": 6, "disagree": 0}, "mean_difference": -0.34, "mean_absolute_difference_as_percent_of_the_mean_size": 21.6, "mean_absolute_difference_in_changes_between_members_as_percent_of_their_mean_size": 9.7}, "CCSD(T) on a cluster against r²SCAN+rVV10": {"on_each_member's_sign": {"agree": 3, "disagree": 0}, "on_each_pair's_order": {"agree": 3, "disagree": 0}, "mean_difference": 0.107, "mean_absolute_difference_as_percent_of_the_mean_size": 8.1, "mean_absolute_difference_in_changes_between_members_as_percent_of_their_mean_size": 5.3}}}]}